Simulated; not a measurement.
{"material": "amorphous Ca₀.₇Al₀.₃O₀.₉₉N₀.₁₁ on GaN", "family": "amorphous insulators on GaN and silicon carbide", "design": {"channel": "GaN", "host": "Ca", "guest": "Al", "share": 0.3, "nitrogen": 0.1}, "what": "one cell of amorphous Ca₀.₇Al₀.₃O₀.₉₉N₀.₁₁", "formula": "Al16Ca38N6O53", "method": "Quenched from the melt with the learned potential PET-MAD, which also gave the vibrations, and relaxed with its cell in r²SCAN (our DFT code). The gap with vibrations is from one snapshot, so its difference from the gap at rest is noisy. A gap is at Γ. It passes over one filled level for every 20 anions, and up to as many empty ones that are spread over fewer than ten atoms. The optical permittivity is from r²SCAN in VASP.", "check_against_measurements": {"summary": "Barriers for holes were compared with 18 photoemission values from three groups, mostly of simple oxides on GaN. A change of insulator within one group's values was 0.63 eV off, against 1.03 eV for predicting no change, but among the metal oxides alone it was hardly better than predicting no change. Barriers for electrons failed the same check (1.6 eV off, no better than no change), and oxynitrides, the interface's own dipole and the other properties are unchecked.", "properties": {"barrier for holes": {"bar": "missed, with an error in a change of 0.63 eV, where 0.5 was allowed and predicting no change gives 1.03", "least_change_taken_as_resolved": "0.65 eV"}}, "failed": {"barrier for electrons": "an error in a change of 1.63 eV, against a bar of 0.50 and 1.60 for predicting no change"}}, "known_limit": "Against 12 measured cases on GaN and SiC, ten of this method's conduction edges were within about 0.8 eV, as often high as low. MgO's was about 3 eV too low, and that of an oxide of Al and Ti 1.5 eV too high. So a change in the barrier for electrons between insulators was no better than predicting none.", "caveats": ["By our own rule, a cell is partly crystallised if its cations' strongest Bragg peak is over half a perfect crystal's. Glassy ones have 0.15 to 0.4 of it, and some lie between.", "The hybrid's gaps of these glasses can miss those of real films by about 2 eV either way. Silica's is 9.9 eV against a measured 8.9 (Afanas'ev and Stesmans, 2000), and MgO's barriers on GaN are 2.3 eV for holes and 0.1 for electrons, against a measured 1.2 and 2.8 (Supardan and colleagues, 2019)."], "quench_ps": 14.1, "partly_crystallised": false, "gap_ev": {"r2scan": 2.793, "hse06": 3.581, "dielectric_dependent_pbe0": 4.752, "dielectric_dependent_pbe0_with_vibrations": 4.743}, "cations": {"Al": {"anions_around": 4.0, "median_bond_angstrom": 1.791}, "Ca": {"anions_around": 5.289, "median_bond_angstrom": 2.368}}, "largest_force_left_ev_angstrom": 0.034, "structure_from_learned_potential": {"lattice_angstrom": [[11.897, 0.0, 0.0], [0.0, 11.897, 0.0], [0.0, 0.0, 11.897]], "sites_fractional": [["O", 0.5372, 0.5097, 0.2876], ["O", 0.9983, 0.3293, 0.3961], ["Ca", 0.3258, 0.4285, 0.2564], ["Ca", 0.1759, 0.1928, 0.5687], ["Al", 0.2024, 0.4957, 0.7472], ["O", 0.2949, 0.1075, 0.7098], ["N", 0.2349, 0.8372, 0.4873], ["Ca", 0.9175, 0.2985, 0.83], ["Al", 0.1229, 0.3113, 0.3228], ["O", 0.65, 0.2041, 0.0406], ["Al", 0.2377, 0.9767, 0.7682], ["O", 0.0139, 0.7587, 0.8607], ["O", 0.203, 0.95, 0.9157], ["Al", 0.6881, 0.4943, 0.8875], ["Al", 0.2282, 0.959, 0.3994], ["Al", 0.4941, 0.4515, 0.7054], ["Ca", 0.1559, 0.5731, 0.0817], ["O", 0.4855, 0.7421, 0.0027], ["Ca", 0.9701, 0.3825, 0.5699], ["O", 0.1826, 0.9284, 0.2612], ["O", 0.3822, 0.2584, 0.1801], ["O", 0.325, 0.5804, 0.3782], ["Ca", 0.87, 0.7583, 0.4642], ["Ca", 0.0802, 0.3098, 0.0702], ["O", 0.4359, 0.7363, 0.2304], ["O", 0.8647, 0.9201, 0.7684], ["Ca", 0.4919, 0.1657, 0.3398], ["Al", 0.4593, 0.6286, 0.3362], ["O", 0.7782, 0.3925, 0.5168], ["O", 0.5954, 0.0073, 0.2487], ["O", 0.8388, 0.1248, 0.2281], ["O", 0.1345, 0.4272, 0.2208], ["Ca", 0.1763, 0.705, 0.3549], ["Ca", 0.5936, 0.2551, 0.8697], ["O", 0.4312, 0.308, 0.9541], ["Ca", 0.5527, 0.3506, 0.1311], ["Ca", 0.8152, 0.2854, 0.3433], ["N", 0.2004, 0.6183, 0.6524], ["O", 0.906, 0.8706, 0.2997], ["Ca", 0.5698, 0.715, 0.8351], ["O", 0.0323, 0.6953, 0.1797], ["O", 0.7634, 0.6152, 0.8473], ["Al", 0.8805, 0.0763, 0.0874], ["Ca", 0.9643, 0.5159, 0.3054], ["O", 0.9602, 0.5485, 0.6714], ["O", 0.116, 0.1924, 0.2358], ["N", 0.9063, 0.1706, 0.9697], ["Ca", 0.4866, 0.1314, 0.6403], ["Ca", 0.1169, 0.8523, 0.0949], ["Ca", 0.3517, 0.7502, 0.6114], ["Ca", 0.9762, 0.5645, 0.8632], ["O", 0.3523, 0.5463, 0.1091], ["Ca", 0.0784, 0.0798, 0.9371], ["O", 0.73, 0.7006, 0.5734], ["Ca", 0.2046, 0.7292, 0.8492], ["O", 0.0394, 0.6177, 0.4532], ["O", 0.3491, 0.4592, 0.7388], ["Al", 0.6734, 0.1204, 0.1628], ["Al", 0.1199, 0.8953, 0.5688], ["O", 0.5364, 0.7749, 0.6597], ["Al", 0.5843, 0.6755, 0.5589], ["N", 0.1812, 0.5331, 0.8944], ["O", 0.1605, 0.3595, 0.6767], ["Ca", 0.4699, 0.8852, 0.3376], ["O", 0.3524, 0.0364, 0.3767], ["O", 0.6684, 0.4642, 0.0289], ["O", 0.3307, 0.8606, 0.7653], ["O", 0.7943, 0.9532, 0.5175], ["O", 0.6454, 0.1045, 0.7415], ["Ca", 0.6974, 0.885, 0.6669], ["O", 0.3906, 0.0656, 0.052], ["Ca", 0.3818, 0.4916, 0.9319], ["Ca", 0.6334, 0.8579, 0.0801], ["Ca", 0.7481, 0.0403, 0.8851], ["Ca", 0.712, 0.5704, 0.1918], ["O", 0.0034, 0.9961, 0.0949], ["O", 0.9573, 0.4185, 0.9744], ["Al", 0.0597, 0.6368, 0.5984], ["Ca", 0.8273, 0.7789, 0.9224], ["O", 0.6407, 0.2383, 0.2578], ["Al", 0.8931, 0.7484, 0.2153], ["O", 0.7477, 0.0072, 0.0772], ["Al", 0.3604, 0.2094, 0.0367], ["O", 0.6642, 0.8659, 0.8913], ["O", 0.9122, 0.2232, 0.6547], ["O", 0.7893, 0.7475, 0.1067], ["Al", 0.3867, 0.6903, 0.0988], ["Ca", 0.0164, 0.0321, 0.2861], ["O", 0.5703, 0.2189, 0.4974], ["Ca", 0.7616, 0.9792, 0.3412], ["O", 0.8227, 0.4214, 0.2245], ["N", 0.5374, 0.528, 0.5809], ["Ca", 0.7152, 0.2532, 0.6327], ["O", 0.1053, 0.0231, 0.4733], ["O", 0.5501, 0.5159, 0.8311], ["Ca", 0.8092, 0.3346, 0.0611], ["O", 0.2192, 0.2159, 0.9807], ["Ca", 0.9198, 0.0454, 0.6213], ["Ca", 0.2935, 0.4739, 0.5332], ["Ca", 0.3787, 0.9071, 0.9568], ["O", 0.2393, 0.3187, 0.4182], ["Ca", 0.6041, 0.4068, 0.4432], ["Ca", 0.3015, 0.2759, 0.8022], ["Al", 0.995, 0.854, 0.7499], ["O", 0.0112, 0.7879, 0.6083], ["O", 0.7403, 0.378, 0.8061], ["O", 0.2608, 0.747, 0.0451], ["Ca", 0.2706, 0.0906, 0.2022], ["O", 0.4993, 0.3022, 0.7131], ["N", 0.0963, 0.9643, 0.7059], ["O", 0.5203, 0.7252, 0.4327], ["O", 0.833, 0.6526, 0.3107], ["Ca", 0.7685, 0.5368, 0.653]]}, "structure_after_r2scan": {"lattice_angstrom": [[11.947, -0.278, -0.038], [-0.278, 11.639, -0.075], [-0.038, -0.075, 11.877]], "sites_fractional": [["O", 0.5362, 0.4969, 0.2909], ["O", 0.9896, 0.3272, 0.3976], ["Ca", 0.3227, 0.4271, 0.2553], ["Ca", 0.1829, 0.2036, 0.5783], ["Al", 0.2029, 0.4928, 0.745], ["O", 0.3015, 0.1202, 0.7179], ["N", 0.2375, 0.8422, 0.4938], ["Ca", 0.9382, 0.3013, 0.8329], ["Al", 0.119, 0.3117, 0.3351], ["O", 0.6377, 0.1865, 0.0087], ["Al", 0.2444, 0.9867, 0.7784], ["O", 0.017, 0.7665, 0.8696], ["O", 0.2127, 0.9586, 0.9254], ["Al", 0.6931, 0.5008, 0.8894], ["Al", 0.2284, 0.9642, 0.4044], ["Al", 0.4906, 0.4566, 0.6927], ["Ca", 0.1447, 0.5508, 0.0763], ["O", 0.4665, 0.7136, 0.9727], ["Ca", 0.9662, 0.3843, 0.571], ["O", 0.1799, 0.9197, 0.2683], ["O", 0.3858, 0.2603, 0.1816], ["O", 0.3307, 0.5997, 0.3612], ["Ca", 0.866, 0.7616, 0.4678], ["Ca", 0.0671, 0.2841, 0.0892], ["O", 0.4715, 0.7287, 0.2065], ["O", 0.8703, 0.9261, 0.7727], ["Ca", 0.4951, 0.1604, 0.3238], ["Al", 0.4727, 0.6288, 0.3252], ["O", 0.7735, 0.3988, 0.5239], ["O", 0.5773, 0.9928, 0.2309], ["O", 0.8676, 0.1208, 0.244], ["O", 0.1314, 0.4227, 0.229], ["Ca", 0.1712, 0.7105, 0.349], ["Ca", 0.5844, 0.2666, 0.8522], ["O", 0.4255, 0.3092, 0.9473], ["Ca", 0.5518, 0.352, 0.1272], ["Ca", 0.8052, 0.277, 0.3376], ["N", 0.2037, 0.6166, 0.6498], ["O", 0.8991, 0.8683, 0.3063], ["Ca", 0.5755, 0.7192, 0.821], ["O", 0.0264, 0.6897, 0.1837], ["O", 0.771, 0.6251, 0.8513], ["Al", 0.8805, 0.0745, 0.1005], ["Ca", 0.9622, 0.5114, 0.3043], ["O", 0.9608, 0.5534, 0.6745], ["O", 0.1247, 0.1858, 0.2535], ["N", 0.9114, 0.1726, 0.9818], ["Ca", 0.4846, 0.1332, 0.6267], ["Ca", 0.1137, 0.8443, 0.0972], ["Ca", 0.3527, 0.7594, 0.6177], ["Ca", 0.9733, 0.5695, 0.8661], ["O", 0.3468, 0.5349, 0.1048], ["Ca", 0.0592, 0.0547, 0.9289], ["O", 0.7266, 0.704, 0.5812], ["Ca", 0.2091, 0.7321, 0.8556], ["O", 0.0412, 0.6167, 0.4535], ["O", 0.3468, 0.4398, 0.7308], ["Al", 0.6387, 0.1035, 0.1327], ["Al", 0.1272, 0.9004, 0.5781], ["O", 0.5375, 0.7947, 0.6482], ["Al", 0.5822, 0.689, 0.5509], ["N", 0.1927, 0.5369, 0.8906], ["O", 0.1341, 0.3516, 0.7032], ["Ca", 0.4568, 0.8808, 0.3287], ["O", 0.352, 0.0423, 0.3737], ["O", 0.6637, 0.4697, 0.0283], ["O", 0.3329, 0.8697, 0.7697], ["O", 0.7961, 0.9642, 0.5126], ["O", 0.6363, 0.0997, 0.7363], ["Ca", 0.6975, 0.9077, 0.6648], ["O", 0.4052, 0.0681, 0.0579], ["Ca", 0.391, 0.504, 0.9246], ["Ca", 0.6266, 0.8353, 0.0891], ["Ca", 0.736, 0.0529, 0.8941], ["Ca", 0.7105, 0.564, 0.1989], ["O", 0.9924, 0.9799, 0.0926], ["O", 0.9785, 0.4272, 0.9909], ["Al", 0.063, 0.6387, 0.5981], ["Ca", 0.8301, 0.7943, 0.934], ["O", 0.6434, 0.2218, 0.228], ["Al", 0.8907, 0.744, 0.2208], ["O", 0.7436, 0.0053, 0.0885], ["Al", 0.3626, 0.2088, 0.0386], ["O", 0.6614, 0.8678, 0.9025], ["O", 0.9079, 0.2219, 0.6597], ["O", 0.7855, 0.7409, 0.1135], ["Al", 0.385, 0.6808, 0.092], ["Ca", 0.0167, 0.025, 0.2972], ["O", 0.5881, 0.2, 0.478], ["Ca", 0.7546, 0.9824, 0.3305], ["O", 0.8177, 0.4149, 0.2186], ["N", 0.508, 0.5473, 0.5704], ["Ca", 0.7212, 0.2414, 0.6259], ["O", 0.1092, 0.0263, 0.4824], ["O", 0.5611, 0.5123, 0.8174], ["Ca", 0.8075, 0.3381, 0.0483], ["O", 0.2156, 0.2049, 0.0009], ["Ca", 0.9321, 0.0468, 0.6148], ["Ca", 0.3041, 0.4993, 0.5232], ["Ca", 0.3861, 0.907, 0.9595], ["O", 0.2324, 0.3312, 0.4343], ["Ca", 0.5961, 0.4039, 0.4632], ["Ca", 0.2692, 0.2778, 0.8274], ["Al", 0.9959, 0.8557, 0.7537], ["O", 0.0143, 0.79, 0.6127], ["O", 0.7589, 0.381, 0.8268], ["O", 0.2637, 0.752, 0.0601], ["Ca", 0.264, 0.0854, 0.1944], ["O", 0.5368, 0.3175, 0.6729], ["N", 0.1023, 0.9708, 0.7162], ["O", 0.5402, 0.7343, 0.4152], ["O", 0.832, 0.6457, 0.318], ["Ca", 0.7725, 0.5431, 0.6597]]}, "run_times": ["r²SCAN and HSE06 on the channel's crystal in our DFT code (4 atoms): 11 s on 16 vCPUs (Intel Xeon).", "melt, quench and vibrations of the glass with PET-MAD, 6 runs (113 atoms): 2,043 to 2,479 s each on 4 vCPUs (AMD EPYC).", "r²SCAN relaxation of the glass in our DFT code, 6 runs (113 atoms): 117 to 490 s each on 16 vCPUs (Intel Xeon).", "levels of the glass in our DFT code, once with HSE06 and twice with dielectric-dependent PBE0, 6 runs (113 atoms): 355 to 992 s each on 16 vCPUs (Intel Xeon).", "melt and quench of the insulator on the channel with PET-MAD, 10 runs (302 atoms): 998 to 2,071 s each on 16 vCPUs (AMD EPYC, Intel Xeon).", "r²SCAN relaxation of the stack in our DFT code, 10 runs (392 atoms): 447 to 1,604 s each on 16 vCPUs (Intel Xeon)."]}